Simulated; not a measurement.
{"formula": "TiV2MoO6", "space_group": "R3", "property": "effective masses", "method": {"name": "r²SCAN+U without spin–orbit coupling or phonons, as the bare bands' conductivity masses, averaged over each edge's carriers at 300 K", "program": "Our DFT code and BoltzTraP2 26.3.1"}, "notes": ["A carrier's mass is the harmonic mean over directions.", "The distance to the next band is the least at one k-point, among the states within 0.1 eV of the edge.", "The moments are held in their order, which a real crystal may have lost at 300 K. Another order, even of nearly the same energy, can halve or double a heavy mass.", "Values are capped at 50 mₑ. A heavier mass is only rough, and the interpolation's noise can make it far too light.", "These masses can depend strongly on the U, and with the same U two codes differed by a quarter in one of our tests. Real carriers in such a crystal may hop as small polarons, which are left out.", "The remaining notes are on the crystal's structure and ground state.", "In r²SCAN+U, our DFT code puts Mo₂O₃, of which our lists have no measured sample, 0.2 eV per Mo below a mixture of Mo and MoO₂, with the metal at its fitted energy. VASP, whose U acts on other orbitals, puts it 0.1 eV above. So the energy of a reaction in which trivalent Mo changes its valence is unsure by a few tenths of an eV per Mo, which can bear on the energy above the hull.", "The gap in r²SCAN+U may be too narrow, but a U on Mo or W can also open a gap in a crystal that is really a metal.", "r²SCAN+U can choose the wrong magnetic order, or give one to a crystal that really has none."], "caution": "Some of these results are doubtful; see the notes after them.", "structure": {"cell": {"a": 5.093, "c": 14.347}, "sites": [["Ti", "3a", 0, 0, 0], ["V", "3a", 0, 0, 0.1951], ["V", "3a", 0, 0, 0.6988], ["Mo", "3a", 0, 0, 0.5029], ["O", "9b", -0.0076, 0.6917, 0.095], ["O", "9b", 0.0157, 0.3219, 0.6038]], "relaxed_in": "r²SCAN+U (U = 1.4 eV on Ti, 1 eV on V and 2.7 eV on Mo)", "starting_structure": "a calculated one from the Alexandria database"}, "values": {"electron_mass_mₑ": 23, "electron_masses_by_direction_mₑ": {"in the ab plane": 16, "along c": "over 50"}, "electron_density_of_states_mass_mₑ": 26, "effective_density_of_conduction_states_at_300_K_per_cm3": 3.4e+21, "distance_to_the_next_conduction_band_of_its_spin_eV": 0.52, "hole_mass_mₑ": 15, "hole_masses_by_direction_mₑ": {"in the ab plane": 11, "along c": "over 50"}, "hole_density_of_states_mass_mₑ": 16, "effective_density_of_valence_states_at_300_K_per_cm3": 1.6e+21, "distance_to_the_next_valence_band_of_its_spin_eV": 0.0}, "ground_state": {"method": "r²SCAN+U", "program": "our DFT code", "energy_above_hull_meV_per_atom": 12, "magnetic_order": "antiferromagnetic"}, "notes_on_the_results": {"notes": ["Electrons: 16.2 mₑ in the ab plane and 140 along c, with a harmonic mean of 22.9. Their density-of-states mass, with all bands and valleys, is 26.2 mₑ. At the edge's own wavevector, the next band of its spin lies 0.62 eV higher. Among the states within 0.1 eV of the edge, that vertical distance falls to about 0.52 eV.", "Holes: 11.4 mₑ in the ab plane and 51 along c, with a harmonic mean of 15.3. Their density-of-states mass, with all bands and valleys, is 15.9 mₑ. At the edge's own wavevector, the next band of its spin lies 0.08 eV lower. Among the states within 0.1 eV of the edge, that vertical distance falls to zero.", "The gap of these bands, 0.88 eV, is well under HSE06's, 1.60, but HSE06 can overstate the gaps of such compounds, so either may be the nearer.", "The magnetic cell is twice as large as the crystal's primitive cell. That folds the bands, so the next band can be the same one, brought from another wavevector.", "The remaining notes are on the crystal's structure and ground state.", "The lowest calculated mixture of competing phases rests on the fitted energy of Mo, with which that metal's compounds are usually off by 0.1 eV for each of its atoms, and seldom by over 0.3. Alloys and other metal-rich compounds of Mo are left out in r²SCAN+U, and one of them might lower the mixture."], "on_the_method": {"known_error": "We have no test on magnets or on bands as narrow as its electrons' and holes', whose masses depend strongly on the functional and the U, and whose real carriers often hop as small polarons."}}, "run_times": {"this_property": ["Our DFT code, r²SCAN+U single point with band energies, 5 runs (20 atoms, 242 k-points, spin-polarised): from 20 s (bands at 2 k-points) to 80 s (bands at 320 k-points) on 16 vCPUs (AMD EPYC), summing to 4.1 min.", "BoltzTraP2, band interpolation and Boltzmann transport (20 atoms, 10 bands, 156 irreducible k-points): 8 s on 4 vCPUs (Intel Xeon).", "Together these used 66 vCPU-minutes."]}}